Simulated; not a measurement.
{"formula": "Li7Yb2CuN4", "space_group": "Imm2", "property": "magnetic ground state among collinear orders", "method": {"name": "r²SCAN", "program": "dft", "known_error": "On compounds of Ce, Yb and the actinides in our tests, it told rightly whether a magnet has a net moment or is an antiferromagnet in 29 of 41, and gave moments to 30 of 43 that have no magnetic order. Its competing phases and elements may have used any of our builds. Put on one zero, their energies agreed within 0.13 meV per atom in nine of ten, but about one magnetic run in fifty ended in another state."}, "notes": ["The moments are spins alone, and a site's is that within a sphere whose radius is about 0.4 of its atom's shortest bond.", "A label such as Yb1 counts that element's sites, in the structure's order.", "The values with spin–orbit coupling rest on a further run, with no atom moved and the spins started along c. All the others leave it out.", "r²SCAN binds trivalent Yb too weakly, by about 0.6 eV for each Yb atom beyond its usual error, and divalent YbCl₂ by 0.4, in our tests against measurement."], "caution": "Some of these results are doubtful; see the notes after them.", "values": {"magnetic_order": "ferromagnetic", "kind_of_order_is_decided_in_this_method": false, "net_moment_μB_per_formula_unit": 0.19, "magnetisation_T": 0.013, "site_moments_μB": {"Yb1": 0.26}, "spin_polarisation_at_fermi_level_percent": -76, "with_spin_orbit": {"sizes_of_spin_moments_μB": {"Yb": {"from": 0.01, "to": 0.14}}, "net_spin_moment_μB_per_formula_unit": 0.1}, "without_it_on_the_same_k_points": {"sizes_of_spin_moments_μB": {"Yb": {"from": 0.01, "to": 0.25}}, "net_spin_moment_μB_per_formula_unit": 0.17}, "list_of_orders": [{"order": "parallel spins", "energy_meV_per_magnetic_atom": 0}, {"order": "spins opposed in none of the Yb1–Yb1 pairs at 3.66 Å, all at 3.76 Å and half at 12.78 Å", "energy_meV_per_magnetic_atom": 1.4}, {"order": "spins opposed in none of the Yb1–Yb1 pairs at 3.66 Å, none at 3.76 Å and all at 12.78 Å", "energy_meV_per_magnetic_atom": 1.6}, {"order": "spins opposed in all of the Yb1–Yb1 pairs at 3.66 Å, none at 3.76 Å and half at 12.78 Å", "energy_meV_per_magnetic_atom": 1.8}]}, "structure": {"cell": {"a": 3.657, "b": 3.758, "c": 25.02}, "sites": [["Li", "2a", 0, 0, 0], ["Li", "2a", 0, 0, 0.1328], ["Li", "2a", 0, 0, 0.4595], ["Li", "2a", 0, 0, 0.6663], ["Li", "2b", 0, 0.5, 0.3771], ["Li", "2b", 0, 0.5, 0.7082], ["Li", "2b", 0, 0.5, 0.9174], ["Yb", "2a", 0, 0, 0.5636], ["Yb", "2b", 0, 0.5, 0.813], ["Cu", "2b", 0, 0.5, 0.2445], ["N", "2a", 0, 0, 0.376], ["N", "2a", 0, 0, 0.7517], ["N", "2b", 0, 0.5, 0.0014], ["N", "2b", 0, 0.5, 0.6223]], "relaxed_in": "r²SCAN", "starting_structure": "a guess, made by putting other elements into another crystal's structure, and relaxing or resizing it with learned potentials"}, "ground_state": {"method": "r²SCAN", "program": "dft", "energy_above_hull_meV_per_atom": 83}, "notes_on_the_results": {"notes": ["By their coarse meshes of k-points, the list's energies can be several meV off.", "The polarisation is averaged over about 0.1 eV, and is negative since it favours the minority spin.", "The magnetic order is undecided, since the lowest states are too close to rank with confidence. The values are for one of them. DFT often gives a metal weak moments that the real one lacks, so this one's may not be real.", "This is the lowest state found from six collinear starts. The list's distances and energies, per magnetic atom, are from rougher runs with fewer k-points, on the structure relaxed from parallel spins. With the full k-points, and relaxed only where that promised a gain, the best other state lies 1.4 meV per magnetic atom higher. The list leaves out further states, from +3.6 up. The atoms that count as magnetic here are half of the Yb.", "r²SCAN puts ytterbium's filled 4f states too high, which often closes a gap, and then makes its magnetic order and spin polarisation unreliable.", "Spin–orbit coupling takes the ground state's density of states at the Fermi level from 0.29 to 1.13 per eV per atom. So large a change may come from a sharp peak, and is then unreliable.", "Its moment on Yb probably comes from its 4f states lying too high, since divalent Yb has none."]}}